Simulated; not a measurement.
{"formula": "Ba2InSn3", "space_group": "Fmmm", "property": "plasma frequency and Fermi velocity", "method": {"name": "r²SCAN", "program": "The DFT code and BoltzTraP2 26.3.1", "known_error": "In our tests on 28 metals, its plasma frequencies missed the measured ones by 13% in the median and were mostly too high, most of all in the magnets Fe and FeSn, at 1.7 and 2.6 times the measured."}, "notes": ["BoltzTraP2 interpolated the bands from 593 irreducible k-points. The sums over the Fermi surface are at 300 K, without spin–orbit coupling. The plasma frequency is Drude's, unscreened. All electrons are taken to have one mean free path λ, which isn't calculated. Correlations that make electrons heavier are left out."], "caution": "The crystal's structure or ground state is in some doubt; see the notes after the results.", "values": {"plasma_frequency_eV": 3.36, "rms_fermi_velocity_1e5_m_per_s": 5.15, "resistivity_times_mean_free_path_1e-16_ohm_m2": 24.7, "lowest_plasma_frequency_eV": 1.78, "highest_plasma_frequency_eV": 4.72, "resistivity_times_mean_free_path_along_best_axis_1e-16_ohm_m2": 13.9, "resistivity_times_mean_free_path_along_worst_axis_1e-16_ohm_m2": 64.1}, "structure": {"cell": {"a": 10.066, "b": 10.26, "c": 16.671}, "sites": [["Ba", "8f", 0.25, 0.25, 0.25], ["Ba", "8g", 0.2422, 0, 0], ["In", "8i", 0, 0, 0.3353], ["Sn", "8i", 0, 0, 0.165], ["Sn", "16m", 0, 0.2435, 0.4143]], "relaxed_in": "r²SCAN", "starting_structure": "a calculated one from the Alexandria database"}, "ground_state": {"method": "r²SCAN", "program": "dft", "energy_above_hull_meV_per_atom": 89, "magnetic_order": "none"}, "notes_on_the_results": {"notes": ["The plasma frequency is 4.72 eV along b, 2.92 along c and 1.78 along a, with a root mean square of 3.36. On their own k-mesh, these sums have 0.59 states per eV and atom at the Fermi level.", "The resistivity times λ is 13.9 × 10⁻¹⁶ Ω m² along b, 29.3 along c and 64.1 along a, with a harmonic mean of 24.7.", "The remaining notes are on the crystal's structure and ground state.", "Another structure of this formula, one from Alexandria in space group Cm, lies 63 meV per atom below the crystal."]}, "run_times": {"this_property": ["r²SCAN single point with band energies, 7 runs (12 atoms, 128 k-points): from 18 s (bands at 42 k-points) to 61 s (bands at 593 k-points) on 16 vCPUs, summing to 4.2 min.", "BoltzTraP2, band interpolation and Boltzmann transport, 4 runs (12 atoms, 7 bands): from 4 s (42 irreducible k-points) to 6 s (593 irreducible k-points) on 4 vCPUs (AMD EPYC), summing to 19 s.", "Together these used 68 vCPU-minutes."]}}